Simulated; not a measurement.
{"property": "adsorption energy", "adsorbate": "ZrCl4", "adsorbate_name": "zirconium tetrachloride", "adsorbate_formula": "Cl4Zr", "surface": "bare TiN(100)", "series": ["Adsorption of compounds of Zr on bare TiN(100), changing the ligands", "Adsorption of the compounds MCl4 on bare TiN(100), changing the central atom M", "Adsorption of ZrCl4 on the bare (100) faces of cubic nitrides and carbides, changing the compound", "Adsorption of ZrCl4 on the metals, nitrides and oxides that meet in selective deposition, changing the surface"], "definition": "The energy of the slab with one adsorbate, less those of the relaxed clean slab and the free adsorbate, so that a negative one means binding. It has no zero-point, thermal or spin–orbit term.", "method": "Plane-wave PAW DFT, with a dipole correction and Gaussian smearing of 0.2 eV, extrapolated to none. r²SCAN+rVV10 relaxed the slabs at a cutoff of 570 eV with a shifted 2×2 mesh, and their energies are single points with a Γ-centred 3×3 mesh. rev-vdW-DF2 and vdW-DF2 each relaxed the lowest structure and its references again, with no search of its own (so a looser form may be lower in it) and with the slab scaled to its own lattice, at 510 eV (570 for vdW-DF2). The free adsorbate is in a box, at Γ with 0.01 eV of smearing. The DFT code's cutoffs are the middle of a smooth edge, and its single points have its search for lower electronic states. The slab's runs have no spin.", "slab": "The slab was cut from the bulk crystal, with 4 atomic layers. The lowest 2 are held at the bulk's places. Its cell has 52 Ti and 52 N, and one adsorbate on one side, which is 0.86 per nm².", "search": "The learned potential PET-MAD with D3 and another learned potential proposed poses from 208 starts and 48 further moves. DFT took a few steps in 7 trials, and went on to relax 2. The search was for the whole molecule, and didn't look for its reactions, whose products may lie much lower. Starts were put in contact, so a barrier may lie between the gas and a structure here.", "known_errors": "Against 5 measured energies of small molecules on RuO₂, IrO₂ and TiN, r²SCAN+rVV10 failed our check. It missed them by 0.47 eV on average (41% of their mean), mostly binding too strongly. The other methods' errors in the energies were 31% in rev-vdW-DF2, 17% in vdW-DF2 and 36% in RPBE. None of those adsorbates had Cl or Zr. Against the RPA on its own structures, on Cu, Ru, Mo and TiN, r²SCAN+rVV10 bound molecules more strongly by 0.42 eV on average (44%, in 38 cases), and atoms and radicals by 0.45 eV (12%, in 17). rev-vdW-DF2 did so by 21% and 13%. In 70 random cases, two searches that were at least as thorough as this one differed by over 0.05 eV in five (by up to 1.2 eV, or about 50%), and in a sixth only one of them found a minimum with the molecule whole. So a lower structure is missed in a few per cent or more. In 25 cases, 1.3 to 2 times the area moved the energy by 0.02 eV on average (1%), and 0.19 at most. On ten metallic faces two more held layers moved CO's and O's energies by 0.06 eV on average (2%), and by 0.13 at most. ", "adsorption_energy_eV": {"r²SCAN+rVV10": -3.86, "rev-vdW-DF2": -3.39, "vdW-DF2": -2.81}, "agreement": "The 3 functionals agree on the sign. They span 1.05 eV, or 27% of r²SCAN+rVV10's value.", "log10_of_the_desorption_rate_per_s": {"about": "Only an estimate, which takes the binding energy for the barrier. Its prefactor of 1e16 per second is assumed, and could be off by two or three powers of ten. Each 0.1 eV of error in the energy is about another, and r²SCAN+rVV10 mostly binds too strongly, so the true rate is probably higher, and may lie outside the range. A reaction may come first.", "150 °C": {"r²SCAN+rVV10": -30, "range_over_the_functionals": [-30, -17]}, "300 °C": {"r²SCAN+rVV10": -18, "range_over_the_functionals": [-18, -9]}}, "in_r²SCAN+rVV10": {"geometry": {"about": "A bond here is a distance within 0.4 Å of the sum of two covalent radii, or 0.3 Å with H.", "binding": "Its Zr is bonded to 1 N of the surface; 4 of its Cl are each bonded to 1 Ti of the surface.", "bonds_to_the_surface": {"adsorbate Zr (which had bonds to 4 Cl) to surface N (which had bonds to 5 Ti)": {"ang": [2.07], "bond_index_ICOBI": [0.94]}, "adsorbate Cl (which had bonds to 1 Zr) to surface Ti (which had 5 N among its neighbours)": {"ang": [2.58, 2.58, 2.58, 2.58], "bond_index_ICOBI": [0.31, 0.31, 0.31, 0.31]}}, "height_of_its_lowest_Zr_over_the_outermost_N_and_Ti_ang": 2.26, "its_most_changed_bonds_free_and_adsorbed_ang": {"Zr–Cl": [[2.323, 2.487], [2.323, 2.487], [2.323, 2.487], [2.324, 2.487]]}, "largest_move_in_the_slab_but_for_H_ang": {"Ti": 0.21}, "shortest_distance_to_its_periodic_images_ang": 6.02}, "parts_of_the_energy_eV": {"straining_the_slab": 0.83, "straining_the_adsorbate": 2.55, "between_its_periodic_images_without_the_slab": 0.01, "joining_the_two_in_those_shapes": -7.25}, "rVV10's_term_within_the_whole_eV": -0.71, "bader_charges_e": {"net_on_the_adsorbate's_atoms": -0.73, "at_its_closest_bonds_before_and_after": {"adsorbate Zr (which had bonds to 4 Cl)": [2.35, 2.1], "surface N (which had bonds to 5 Ti)": [-1.78, -1.9], "adsorbate Cl (which had bonds to 1 Zr)": [-0.59, -0.71], "surface Ti (which had 5 N among its neighbours)": [1.84, 1.83]}}, "dipole_of_the_free_adsorbate_debye": 0.01, "work_function_clean_and_covered_eV": [2.78, 3.75], "d_band_centre_of_the_clean_site_from_the_fermi_level_eV": {"Ti": 0.83}, "vibrations": {"about": "Harmonic and unscaled. The slab is fixed but for atoms bonded to the adsorbate (unless 6.5 or more times as heavy as their partner), so some modes are partly the slab's. The zero-point change is with all of it fixed. The adsorbed list has only modes with over 12% of their kinetic energy on the adsorbate, so it may lack the Zr–N stretching against the surface, in which mostly the slab's lighter atom moves. Modes against the surface are rough, and those under 100 cm⁻¹ aren't listed.", "free_per_cm": [425, 423, 422, 373, 105, 104, 104], "adsorbed_per_cm": [329, 329, 315, 290, 269, 269, 264, 251, 244, 243, 197, 163, 163, 157, 150, 145, 123, 123], "change_of_zero_point_energy_on_adsorption_eV": 0.04}, "structure": {"about": "In Å, from the slab's nearest atom, with z along the outward normal.", "cell_ang": [[10.77, 0.0, 0.0], [0.0, 10.77, 0.0], [0.0, 0.0, 27.0]], "adsorbate": ["Zr 0.00 0.00 2.07", "Cl 2.41 0.48 2.42", "Cl 0.48 -2.42 2.42", "Cl -2.42 -0.48 2.42", "Cl -0.48 2.41 2.42"], "nearest_atoms_of_the_slab": ["N 0.00 0.00 0.00", "Ti 0.42 -2.16 -0.15", "Ti -2.16 -0.42 -0.15", "Ti 2.16 0.42 -0.15", "Ti -0.42 2.16 -0.15", "N 0.84 -4.18 -0.17", "N 4.18 0.84 -0.17", "N -4.18 -0.84 -0.17", "N -0.84 4.18 -0.17", "N -2.51 1.67 -0.17", "N -1.67 -2.51 -0.17", "N 2.51 -1.67 -0.17", "N 1.67 2.51 -0.17", "Ti 3.73 2.92 -0.28", "Ti -1.26 -4.57 -0.28", "Ti 2.92 -3.73 -0.28", "Ti -4.57 1.26 -0.28", "Ti -2.92 3.73 -0.28", "Ti -3.73 -2.92 -0.28", "Ti 4.57 -1.26 -0.28", "Ti 1.26 4.57 -0.28"]}}, "as_the_other_functionals_relaxed_it": {"rev-vdW-DF2": {"lattice_longer_by_percent": 0.1, "bond_from_its_Zr_to_N_ang": 2.07}, "vdW-DF2": {"lattice_longer_by_percent": 2.5, "bond_from_its_Zr_to_N_ang": 2.08}}, "orbital_levels_from_the_vacuum_eV": {"about": "An empty level within 1.2 eV of the vacuum is left out.", "r²SCAN+rVV10": {"free_adsorbate": {"highest_filled": -8.67, "lowest_empty": -3.37}}}, "runs_below": "They are those on the slab with its adsorbate, and any that ran out of memory. The references' had like inputs, and are left out with their warnings. The first steps were stopped after six on purpose, which the DFT code can call a failure.", "run_times": ["relaxations with a learned potential, and not DFT (109 atoms): 34 s on one shared H100.", "search for poses with the learned potential PET-MAD-S 1.6.0 and D3 (109 atoms): 582 s on 16 vCPUs (Intel Xeon).", "r²SCAN+rVV10 first steps from several poses in the DFT code, 2 runs (109 atoms): 605 to 810 s each on 8 vCPUs (AMD EPYC).", "r²SCAN+rVV10 relaxation (109 atoms): 200 s on 8 vCPUs (AMD EPYC).", "r²SCAN+rVV10 forces at displaced structures, for vibrations, in the DFT code (109 atoms): 4,451 s on 8 vCPUs (AMD EPYC).", "r²SCAN+rVV10 single point (109 atoms): 483 s on 16 vCPUs (AMD EPYC).", "run in the DFT code that needed more memory: 362 s on 8 vCPUs (AMD EPYC).", "rev-vdW-DF2 relaxation (109 atoms): 162 s on 8 vCPUs (AMD EPYC).", "rev-vdW-DF2 single point (109 atoms): 82 s on 16 vCPUs (AMD EPYC).", "vdW-DF2 relaxation (109 atoms): 236 s on 8 vCPUs (AMD EPYC).", "vdW-DF2 single point (109 atoms): 101 s on 16 vCPUs (AMD EPYC)."]}